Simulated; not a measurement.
{"formula": "ZrPtCu4", "space_group": "F-43m", "property": "plasma frequency and Fermi velocity", "method": {"name": "r²SCAN", "program": "The DFT code and BoltzTraP2 26.3.1", "known_error": "In our tests on 28 metals, its plasma frequencies missed the measured ones by 13% in the median and were mostly too high, most of all in the magnets Fe and FeSn, at 1.7 and 2.6 times the measured."}, "notes": ["BoltzTraP2 interpolated the bands from 1440 irreducible k-points. The sums over the Fermi surface are at 300 K, without spin–orbit coupling. The plasma frequency is Drude's, unscreened. All electrons are taken to have one mean free path λ, which isn't calculated. Correlations that make electrons heavier are left out."], "values": {"plasma_frequency_eV": 2.7, "rms_fermi_velocity_1e5_m_per_s": 4.12, "resistivity_times_mean_free_path_1e-16_ohm_m2": 30.2}, "structure": {"cell": {"a": 6.852}, "sites": [["Zr", "4a", 0, 0, 0], ["Pt", "4c", 0.25, 0.25, 0.25], ["Cu", "16e", 0.6244, 0.6244, 0.6244]], "relaxed_in": "r²SCAN", "starting_structure": "a calculated one, made by putting other elements into a structure from the Materials Project or the Crystallography Open Database and relaxing it with the learned potential PET-OMat"}, "ground_state": {"method": "r²SCAN", "program": "dft", "energy_above_hull_meV_per_atom": 0, "magnetic_order": "none"}, "notes_on_the_results": {"notes": ["On their own k-mesh, these sums have 0.22 states per eV and atom at the Fermi level."]}, "run_times": {"this_property": ["r²SCAN single point with band energies, 7 runs (6 atoms, 8×8×8 k-mesh): from 10 s (bands at 45 k-points) to 26 s (bands at 320 k-points) on 4 vCPUs (AMD EPYC), summing to 2.4 min.", "r²SCAN single point with band energies, 3 runs (6 atoms, 8×8×8 k-mesh): from 12 s to 15 s (both of those: bands at 720 k-points) on 16 vCPUs (AMD EPYC), summing to 41 s.", "BoltzTraP2, band interpolation and Boltzmann transport, 5 runs (6 atoms, 3 bands): from 9 s (45 irreducible k-points) to 57 s (1,440 irreducible k-points) on 4 vCPUs (Intel Xeon), summing to 1.9 min.", "Together these used 28 vCPU-minutes."]}}